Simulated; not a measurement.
{"formula": "Rb2TbYO4", "space_group": "P-3m1", "property": "point defect", "of": {"defect": "Y vacancy"}, "method": {"name": "HSE06 supercell at one k-point, with the atoms held where r²SCAN left them after a search in PBEsol, and corrected for its size", "program": "VASP 6.6.1, with our DFT code for the band gap and the permittivities, and pydefect 0.10.1 for the correction", "known_error": "This sort of defect wasn't checked systematically, but donors' levels deeper than 0.1 eV were 0.3 eV from measured ones on average, and anion vacancies' 0.5 eV; it binds localised holes less deeply than our study in r²SCAN, by up to 2 eV in the widest gaps."}, "notes": ["Charges from +3 to −3 were calculated, in a supercell of 72 atoms whose images lie 10.5 Å apart. There, at one mean-value k-point, away from Γ, VASP relaxed 50 defect structures with PBEsol, and then, with r²SCAN, the best at each charge that the defect held. A relaxation stops, often at its first step in the second functional, once it is predicted to gain under 4 meV more in the first or 8 meV in the second, and that gain is counted. One that runs out of steps may have up to 50 meV left. The size correction (after Kumagai and Oba) uses a static permittivity of 9.9 to 15.9 by axis.", "The remaining notes are on the crystal's structure and ground state.", "Tb is calculated as trivalent, with its 4f electrons held in the core, so their moment and levels are left out. Its PAW file is pslibrary's, regenerated with an added f projector that was set by agreement with VASP.", "Tb's filled 4f level can really lie above the anions' bands, and narrow the gap greatly.", "The gap in r²SCAN is usually too narrow, unless a real 4f level lies inside it."], "caution": "Some of these results are doubtful; see the notes after them.", "values": {"stable_charges": null, "transition_levels": null}, "structure": {"cell": {"a": 3.489, "c": 13.017}, "sites": [["Rb", "2d", "1/3", "2/3", 0.2505], ["Tb", "1a", 0, 0, 0], ["Y", "1b", 0, 0, 0.5], ["O", "2d", "1/3", "2/3", 0.5877], ["O", "2d", "1/3", "2/3", 0.9112]], "relaxed_in": "r²SCAN", "starting_structure": "a calculated one from the Open Quantum Materials Database"}, "ground_state": {"method": "r²SCAN", "program": "our DFT code", "energy_above_hull_meV_per_atom": 0, "magnetic_order_without_4f_moments": "none"}, "notes_on_the_results": {"notes": ["VASP then ran HSE06 on six of the defect's structures and on the perfect cell, with the atoms held. Those are the states that were stable in r²SCAN or might become so, and the hybrid hasn't tested any other charge. The valence-band top is the perfect cell's highest level, moved by r²SCAN's step from its k-point to the true top, and the gap of 5.3 eV is HSE06's by our DFT code. The 4f electrons of Tb are held in the core, so any band edge, level or trapping that they would bring is left out.", "Its levels in HSE06 aren't settled, since not every run finished soundly.", "Counting from the valence-band top, the study from r²SCAN's energies, in the same gap, has (+3/+1) unsettled at 0.30 eV; (+1/0) at 0.90 eV; (0/−2) unsettled at 1.27 eV; (−2/−3) at 2.46 eV. That study's energy at a charge of −2 isn't plain r²SCAN's, whose self-interaction tends to spread a carrier. The trapped hole's energy is taken from its orbital, as calculated in the same structure without that carrier. Not all of that study's levels are settled.", "These further numbers aren't settled. By HSE06's own states, at +3, +1, 0, −2 and −3, (+3/+1) lies 0.48 eV above the valence-band top, (+1/−2) lies 1.25 eV above the valence-band top and (−2/−3) lies 2.08 eV above the valence-band top."]}, "run_times": {"this_property": ["Our DFT code, r²SCAN single point (8 atoms, 98 k-points): 7 s on 4 vCPUs (Intel Xeon).", "Our DFT code, HSE06 single point with band energies (8 atoms, 54 k-points, bands at 2 k-points): 17 s on 16 vCPUs (AMD EPYC).", "Our DFT code, r²SCAN single point with band energies (8 atoms, 225 k-points, bands at 4 k-points): 11 s on 4 vCPUs (Intel Xeon).", "Our DFT code, r²SCAN DFPT Γ-point phonons, permittivity and Born charges with their ground state (8 atoms, 98 k-points, 128-point k-mesh for the field's response in a reduced basis, 576-point k-mesh for the sum of the electric susceptibility): 57 s on 16 vCPUs (AMD EPYC).", "pydefect, finite-size charge corrections, 64 runs: 2 to 4 s each on 4 vCPUs, summing to 2.6 min.", "Its runs, timed or not, include those on the perfect crystal, and the semilocal search for the defect's structures."]}}